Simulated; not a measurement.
{"formula": "C9H16N2O3", "space_group": "P-1", "property": "Bader charges", "method": {"name": "r²SCAN+rVV10, with Bader's analysis of the density", "program": "our DFT code", "known_error": "In our tests on over 100 crystals, our DFT code's and VASP's mean charges of an element differed by 0.01 e in the median, and by about 0.3 e at most, in perchlorates, where our DFT code's match a calculation with all the electrons."}, "notes": ["Sites are numbered by element in the order of the structure's list, and are given only where an element's atoms differ by 0.05 e or more.", "A Bader charge is not an oxidation state: in a salt it's usually smaller, and in an alloy it also counts how the atoms share the space.", "Our own script averages the atoms' charges, and gives any maximum of the density on a bond between two like atoms of a non-metal or metalloid to those atoms.", "The remaining notes are on the crystal's structure and ground state.", "In a crystal of molecules, the gap in r²SCAN+rVV10 was typically 35 to 45% narrower than by G₀W₀ in our tests."], "structure": {"cell": {"a": 6.824, "b": 8.034, "c": 9.302, "alpha": 74.74, "beta": 78.86, "gamma": 80.87}, "sites": [["C", "2i", 0.0761, 0.0514, 0.2755], ["C", "2i", 0.0798, 0.1703, 0.7276], ["C", "2i", 0.0995, 0.7089, 0.8974], ["C", "2i", 0.1328, 0.3502, 0.6825], ["C", "2i", 0.1583, 0.025, 0.8227], ["C", "2i", 0.1877, 0.764, 0.4392], ["C", "2i", 0.3176, 0.001, 0.916], ["C", "2i", 0.3486, 0.8523, 0.4715], ["C", "2i", 0.3529, 0.4054, 0.1991], ["H", "2i", 0.0339, 0.3543, 0.0924], ["H", "2i", 0.0003, 0.4441, 0.6973], ["H", "2i", 0.1307, 0.7035, 1.0091], ["H", "2i", 0.0832, 0.7149, 0.5411], ["H", "2i", 0.1727, 0.1329, 0.2995], ["H", "2i", 0.1992, 0.3813, 0.563], ["H", "2i", 0.2302, 0.6456, 0.8362], ["H", "2i", 0.2423, 0.3642, 0.7485], ["H", "2i", 0.255, 0.6549, 0.3898], ["H", "2i", 0.2671, 0.935, 0.0331], ["H", "2i", 0.2864, 0.9632, 0.52], ["H", "2i", 0.3588, 0.1266, 0.9158], ["H", "2i", 0.4362, 0.7594, 0.5503], ["H", "2i", 0.4513, 0.9202, 0.8763], ["H", "2i", 0.4529, 0.8988, 0.3688], ["H", "2i", 0.4899, 0.413, 0.9264], ["O", "2i", 0.2678, 0.3398, 0.3286], ["O", "2i", 0.3633, 0.3466, 0.0833], ["O", "2i", 0.4388, 0.5519, 0.1815], ["N", "2i", 0.0591, 0.8896, 0.8179], ["N", "2i", 0.0658, 0.8815, 0.3316]], "relaxed_in": "r²SCAN+rVV10", "starting_structure": "a measured one from the Crystallography Open Database"}, "values": {"mean_charges_e": {"C": 0.52, "H": 0.12, "O": -1.29, "N": -1.34}, "charges_of_unlike_sites_e": {"C1": 1.02, "C2": 0.39, "C3": 0.3, "C4": -0.03, "C5": 0.39, "C6": 0.31, "C7": -0.01, "C8": -0.03, "C9": 2.33, "H1": 0.12, "H2": 0.07, "H3": 0.07, "H4": 0.07, "H5": 0.26, "H6": 0.1, "H7": 0.07, "H8": 0.05, "H9": 0.1, "H10": 0.03, "H11": 0.02, "H12": 0.06, "H13": 0.07, "H14": 0.09, "H15": 0.02, "H16": 0.65, "O1": -1.3, "O2": -1.3, "O3": -1.25}, "mean_basin_volumes_Å3": {"C": 8.5, "H": 5.6, "O": 16.7, "N": 10.9}}, "ground_state": {"method": "r²SCAN+rVV10", "program": "our DFT code", "energy_above_hull_meV_per_atom": 112, "magnetic_order": "none"}, "notes_on_the_results": {"notes": ["The remaining notes are on the crystal's structure and ground state.", "Its volume ends 7% smaller than in the measured structure from which it began. The calculation leaves out thermal and zero-point expansion."]}, "run_times": {"this_property": ["Our DFT code, r²SCAN+rVV10 single point with Bader charges (60 atoms, 90 k-points): 33 s on 16 vCPUs (Intel Xeon)."]}}